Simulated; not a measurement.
{"material": "amorphous SiO₂/largely crystalline HfO₂ with an oxide layer of 50% In and 50% Ti", "family": "dipole layers between amorphous silica and largely crystalline hafnia", "design": {"dopant": "In", "codopant": "Ti", "share": 50}, "added_cations_1e14_per_cm2": {"In": 3.63, "Ti": 3.63}, "method": "Learned potentials made this structure. NEP89 quenched the two films, and PET-MAD relaxed them, and then, with every mass set to 25 u, melted the middle of the stack at 5000 K, held it at 3200 K for 4.5 ps, cooled it to 1400 K in 9 ps and then to 100 K, and relaxed it. r²SCAN at 500 eV (PAW, Γ point, dipole correction) then relaxed it for up to 12 steps, towards 0.12 eV/Å. Atoms tagged 0 stayed where the potentials put them, and those tagged 2 moved as one body. The undoped stacks' and crystalline oxides' values were calculated beforehand in the DFT code, with the same PAW files. A threshold shift is the vacuum step of a blank, which is the same stack with a layer of HfO₂, less this stack's.", "check_against_measurements": "This method missed its check: for six elements, differences between mean shifts were 0.32 V off, where 0.25 was allowed and predicting no change gives 0.44. That supports a large change's direction, and not its size. The other quantities are unchecked. No measured shift was compared for In. Measured with Ti alone, in other stacks: about +0.25 V for 1 nm of its oxide (Maeng et al., Applied Physics Letters 96, 082905, 2010).", "limits": "There is no silicon channel, gate metal or fixed charge, and the layer was put at the interface by hand. The potentials have no explicit long-range electrostatics. PET-MAD's energies favour large dipoles more than r²SCAN's do, so it probably exaggerates differences between layers. The slab's free faces can set its gap. The melt's height is fixed by an assumed volume for each oxide, which the added thickness mostly repeats.", "note": "This is one small glass. Its step scatters from glass to glass by 0.6 to 1.2 V, depending on the layer, so only the mean of many is a prediction. A state's shares are as the DFT code divides it among the atoms, and another division would give other shares.", "zero_of_the_shifts": "The blank only adds HfO₂ to HfO₂, which should shift nothing, yet its vacuum step lies 0.26 ± 0.05 V from that of the stack with no layer, for an unknown cause. So the zero of these shifts is unsure by about that much, and those from the blank were mostly more negative than the measured ones. This layer's mean shift is negative from the blank and positive from the stack with no layer, so the calculation doesn't show which way it moves a threshold.", "threshold_shift_of_all_cells_V": {"mean": -0.048, "standard_error": 0.059, "cells": 126, "mean_from_the_stack_with_no_layer": 0.223}, "r2SCAN": {"vacuum_step_hafnia_less_silica_eV": 0.263, "slab_gap_eV": 2.164, "highest_filled_state_shares": {"O": 0.96, "Si": 0.0, "Hf": 0.04, "Ti": 0.0, "In": 0.0}, "lowest_empty_state_shares": {"O": 0.51, "Si": 0.05, "Hf": 0.01, "Ti": 0.03, "In": 0.39}, "threshold_shift_V": -1.856, "largest_force_left_eV_per_angstrom": 0.084, "dopants": {"In": {"effective_coordination_number": 4.21, "oxygen_bond_angstrom": 2.083, "share_of_its_oxygens_on_Si": 0.36, "share_of_its_oxygens_on_Hf": 0.43}, "Ti": {"effective_coordination_number": 4.38, "oxygen_bond_angstrom": 1.87, "share_of_its_oxygens_on_Si": 0.0, "share_of_its_oxygens_on_Hf": 0.82}}, "Si_O_Si_bridges": 43, "oxygens_on_one_Si": 10, "O_O_bonds": 0}, "structure_from_the_learned_potentials": {"cell_angstrom": [10.5, 10.5, 29.0], "elements": "O O O Si O Si O Si O O O Si Si O Si O Si O O Si O O O Si Si O O O Si Si O Si O Si O Si O Si O Si O O Si O Si O O O O Si O O O O O O O O O O Si O Si O Si O O O O O Si O O O O O Hf O Hf Hf Hf Hf O O O O Hf O O Hf O O Hf O O Hf O O Hf O O O Hf O O O O Hf O Hf Hf O O O Hf O Hf O Hf O Hf O O Hf O O O O O O O O O O Hf Hf O Hf O Hf O O Hf O O O Ti O O O Ti O O O Ti In O O O In O O O In Ti In", "tags": "0001011001011100000101101101110001101010100110110100101011000011010100011111211122112121222222122211211121212212221112121112222121121121221221121111111111111111111111", "positions_angstrom": [[5.747, 2.725, 7.76], [1.735, 3.892, 5.791], [0.318, 4.396, 7.938], [6.365, 2.921, 9.23], [6.294, 5.914, 7.62], [4.645, 2.906, 11.593], [1.342, 3.95, 10.278], [0.259, 4.372, 6.311], [9.318, 0.576, 5.53], [5.56, 3.514, 12.78], [5.131, 6.697, 5.524], [8.472, 6.036, 11.27], [0.458, 5.022, 9.45], [1.593, 0.182, 11.71], [8.843, 1.992, 6.19], [10.344, 5.91, 5.907], [7.461, 5.685, 8.722], [9.013, 8.357, 6.17], [1.593, 8.544, 7.894], [6.047, 0.317, 10.875], [6.5, 4.325, 5.569], [5.584, 9.408, 10.079], [0.51, 8.779, 10.321], [5.953, 2.95, 6.171], [1.563, 8.0, 9.413], [9.046, 7.274, 12.115], [3.918, 0.04, 8.757], [0.422, 2.799, 12.498], [2.026, 5.438, 14.226], [4.31, 8.992, 9.12], [9.634, 3.344, 5.7], [9.035, 6.769, 6.372], [1.346, 0.962, 8.562], [1.575, 3.692, 11.865], [5.167, 3.503, 10.186], [6.416, 5.857, 5.991], [9.65, 5.303, 10.398], [2.049, 9.017, 6.411], [0.725, 8.423, 17.664], [10.226, 0.905, 8.593], [7.373, 6.478, 10.126], [4.352, 7.884, 7.863], [3.193, 3.701, 6.519], [1.301, 6.421, 9.384], [6.193, 5.034, 12.98], [0.735, 9.336, 5.554], [3.126, 8.25, 10.092], [5.226, 6.057, 12.202], [9.304, 1.963, 7.759], [9.3, 8.466, 13.196], [8.743, 6.346, 7.944], [9.842, 10.011, 7.866], [1.745, 5.135, 12.61], [4.4, 3.028, 5.606], [7.682, 5.054, 12.299], [3.531, 5.275, 7.0], [6.748, 1.447, 9.88], [4.611, 0.668, 14.517], [7.236, 1.981, 5.855], [2.794, 10.474, 6.519], [9.833, 9.723, 6.266], [7.792, 6.409, 5.416], [0.194, 10.174, 11.158], [9.641, 9.813, 12.336], [3.943, 6.858, 6.627], [9.914, 0.733, 10.172], [7.516, 4.09, 9.039], [2.161, 1.635, 14.56], [2.828, 7.73, 5.813], [3.059, 2.506, 7.642], [2.815, 0.906, 7.871], [6.824, 10.44, 12.217], [3.702, 3.73, 17.61], [6.322, 5.333, 14.595], [9.287, 2.915, 15.576], [9.258, 8.657, 19.917], [0.535, 5.568, 23.153], [7.547, 2.059, 17.965], [9.219, 1.339, 17.007], [3.999, 9.919, 19.141], [2.286, 8.233, 22.049], [7.534, 5.569, 23.153], [2.098, 0.407, 19.322], [0.586, 5.587, 18.162], [7.535, 6.821, 21.57], [6.915, 7.602, 17.844], [9.284, 8.232, 22.052], [6.027, 0.033, 18.767], [7.532, 4.097, 21.766], [5.781, 2.981, 22.055], [0.533, 9.347, 21.766], [9.283, 4.421, 23.581], [7.536, 0.316, 23.159], [7.532, 1.57, 21.578], [4.1, 0.724, 17.421], [0.534, 0.316, 23.16], [5.789, 9.669, 23.581], [2.284, 4.419, 23.583], [0.658, 2.227, 19.418], [2.246, 8.336, 19.847], [7.537, 9.35, 21.762], [3.503, 6.05, 19.061], [0.603, 9.445, 19.434], [8.578, 9.649, 17.341], [5.779, 1.613, 23.532], [6.889, 0.382, 15.772], [2.282, 6.861, 23.521], [6.999, 6.868, 15.925], [5.784, 6.864, 23.523], [4.033, 5.569, 23.151], [6.219, 9.88, 14.082], [4.031, 4.096, 21.763], [9.282, 9.668, 23.584], [9.286, 1.611, 23.532], [9.979, 4.719, 16.697], [5.985, 5.357, 19.342], [4.626, 4.366, 16.028], [2.281, 1.609, 23.534], [7.522, 3.749, 19.218], [5.781, 4.423, 23.577], [9.954, 8.698, 16.101], [10.089, 0.628, 18.761], [5.652, 8.323, 19.905], [2.282, 2.978, 22.058], [0.534, 6.82, 21.568], [4.034, 6.821, 21.568], [2.286, 9.667, 23.579], [5.654, 8.218, 15.148], [9.286, 6.862, 23.525], [9.015, 6.82, 16.135], [9.333, 3.127, 19.935], [0.534, 1.569, 21.576], [2.334, 3.189, 19.953], [3.256, 4.466, 14.654], [9.282, 2.981, 22.057], [4.074, 4.127, 19.465], [4.031, 1.57, 21.576], [5.787, 8.233, 22.049], [8.165, 4.718, 17.618], [4.036, 0.316, 23.159], [4.039, 9.349, 21.765], [10.138, 0.261, 15.552], [7.492, 9.116, 19.002], [0.534, 4.096, 21.766], [5.651, 2.718, 16.155], [0.173, 2.849, 17.585], [3.249, 0.706, 15.743], [2.485, 6.484, 16.603], [5.263, 6.123, 16.819], [0.694, 5.08, 15.073], [5.231, 6.877, 18.722], [4.745, 1.239, 11.464], [3.065, 2.949, 11.941], [0.002, 8.223, 14.23], [1.908, 6.788, 18.231], [0.148, 2.025, 14.333], [2.564, 9.626, 15.568], [4.026, 8.431, 17.871], [4.387, 9.273, 12.894], [3.149, 0.512, 12.887], [2.72, 6.96, 14.036], [7.98, 8.662, 14.18], [5.714, 2.967, 19.872], [3.801, 7.437, 12.331], [6.036, 1.238, 17.109], [3.68, 7.914, 15.793]]}, "structure_after_r2SCAN": {"cell_angstrom": [10.5, 10.5, 29.0], "elements": "O O O Si O Si O Si O O O Si Si O Si O Si O O Si O O O Si Si O O O Si Si O Si O Si O Si O Si O Si O O Si O Si O O O O Si O O O O O O O O O O Si O Si O Si O O O O O Si O O O O O Hf O Hf Hf Hf Hf O O O O Hf O O Hf O O Hf O O Hf O O Hf O O O Hf O O O O Hf O Hf Hf O O O Hf O Hf O Hf O Hf O O Hf O O O O O O O O O O Hf Hf O Hf O Hf O O Hf O O O Ti O O O Ti O O O Ti In O O O In O O O In Ti In", "tags": "0001011001011100000101101101110001101010100110110100101011000011010100011111211122112121222222122211211121212212221112121112222121121121221221121111111111111111111111", "positions_angstrom": [[5.747, 2.725, 7.76], [1.735, 3.892, 5.791], [0.318, 4.396, 7.938], [6.382, 2.912, 9.223], [6.294, 5.914, 7.62], [4.662, 2.832, 11.549], [1.444, 3.917, 10.165], [0.259, 4.372, 6.311], [9.318, 0.576, 5.53], [5.6, 3.42, 12.726], [5.131, 6.697, 5.524], [8.52, 5.951, 11.228], [0.519, 5.008, 9.432], [1.54, 0.194, 11.704], [8.843, 1.992, 6.19], [10.344, 5.91, 5.907], [7.461, 5.685, 8.722], [9.013, 8.357, 6.17], [1.593, 8.544, 7.894], [6.091, 0.289, 10.804], [6.5, 4.325, 5.569], [5.645, 9.388, 9.984], [0.517, 8.771, 10.29], [5.953, 2.95, 6.171], [1.587, 7.994, 9.409], [9.066, 7.174, 12.09], [3.918, 0.04, 8.757], [0.435, 2.828, 12.358], [2.069, 5.454, 14.052], [4.324, 8.996, 9.102], [9.634, 3.344, 5.7], [9.035, 6.769, 6.372], [1.346, 0.962, 8.562], [1.635, 3.672, 11.759], [5.172, 3.476, 10.156], [6.416, 5.857, 5.991], [9.706, 5.249, 10.359], [2.049, 9.017, 6.411], [0.776, 8.395, 17.45], [10.226, 0.905, 8.593], [7.414, 6.47, 10.121], [4.352, 7.884, 7.863], [3.193, 3.701, 6.519], [1.337, 6.417, 9.359], [6.257, 4.932, 12.857], [0.735, 9.336, 5.554], [3.145, 8.258, 10.068], [5.31, 5.954, 12.051], [9.304, 1.963, 7.759], [9.335, 8.398, 13.117], [8.743, 6.346, 7.944], [9.842, 10.011, 7.866], [1.821, 5.144, 12.429], [4.4, 3.028, 5.606], [7.743, 4.898, 12.179], [3.531, 5.275, 7.0], [6.79, 1.435, 9.822], [4.668, 0.659, 14.351], [7.236, 1.981, 5.855], [2.794, 10.474, 6.519], [9.833, 9.723, 6.266], [7.792, 6.409, 5.416], [0.166, 10.152, 11.128], [9.582, 9.748, 12.246], [3.943, 6.858, 6.627], [9.898, 0.73, 10.157], [7.516, 4.09, 9.039], [2.218, 1.692, 14.452], [2.828, 7.73, 5.813], [3.059, 2.506, 7.642], [2.815, 0.906, 7.871], [6.902, 10.409, 12.117], [3.74, 3.726, 17.337], [6.41, 5.288, 14.442], [9.259, 2.907, 15.353], [9.335, 8.626, 19.633], [0.601, 5.515, 22.849], [7.617, 2.051, 17.758], [9.243, 1.306, 16.773], [4.052, 9.908, 18.957], [2.352, 8.179, 21.744], [7.6, 5.516, 22.849], [2.179, 0.386, 19.069], [0.583, 5.533, 17.926], [7.602, 6.768, 21.265], [6.959, 7.59, 17.613], [9.35, 8.179, 21.747], [6.094, 0.019, 18.569], [7.599, 4.044, 21.461], [5.848, 2.928, 21.751], [0.6, 9.294, 21.461], [9.349, 4.368, 23.276], [7.602, 0.263, 22.855], [7.598, 1.517, 21.273], [4.165, 0.737, 17.253], [0.6, 0.262, 22.855], [5.855, 9.616, 23.276], [2.35, 4.366, 23.278], [0.705, 2.242, 19.123], [2.324, 8.324, 19.571], [7.603, 9.296, 21.458], [3.517, 6.033, 18.782], [0.676, 9.45, 19.206], [8.617, 9.626, 17.129], [5.845, 1.56, 23.227], [6.954, 0.373, 15.604], [2.349, 6.808, 23.216], [7.071, 6.86, 15.736], [5.85, 6.811, 23.219], [4.099, 5.515, 22.847], [6.27, 9.862, 13.97], [4.097, 4.042, 21.459], [9.348, 9.614, 23.279], [9.352, 1.558, 23.227], [9.964, 4.708, 16.438], [6.002, 5.343, 19.076], [4.705, 4.354, 15.79], [2.348, 1.556, 23.23], [7.561, 3.761, 18.979], [5.848, 4.37, 23.273], [9.995, 8.681, 15.929], [10.176, 0.611, 18.488], [5.705, 8.292, 19.641], [2.348, 2.925, 21.754], [0.6, 6.767, 21.264], [4.101, 6.768, 21.263], [2.353, 9.613, 23.274], [5.67, 8.174, 14.923], [9.353, 6.809, 23.221], [9.094, 6.771, 15.937], [9.388, 3.12, 19.636], [0.6, 1.515, 21.272], [2.395, 3.167, 19.655], [3.323, 4.497, 14.437], [9.348, 2.927, 21.752], [4.115, 4.12, 19.194], [4.097, 1.516, 21.272], [5.853, 8.179, 21.744], [8.139, 4.716, 17.346], [4.102, 0.263, 22.854], [4.105, 9.295, 21.46], [10.176, 0.233, 15.322], [7.54, 9.086, 18.801], [0.6, 4.042, 21.462], [5.71, 2.694, 15.954], [0.228, 2.823, 17.283], [3.311, 0.748, 15.6], [2.45, 6.486, 16.364], [5.273, 6.13, 16.576], [0.726, 5.045, 14.844], [5.244, 6.865, 18.465], [4.774, 1.178, 11.377], [3.09, 2.887, 11.874], [0.093, 8.178, 14.076], [1.891, 6.74, 18.002], [0.2, 2.037, 14.186], [2.634, 9.665, 15.319], [4.121, 8.454, 17.632], [4.463, 9.24, 12.709], [3.154, 0.393, 12.824], [2.74, 6.982, 13.856], [8.039, 8.582, 14.134], [5.76, 2.944, 19.559], [3.931, 7.37, 12.235], [6.097, 1.244, 16.95], [3.702, 7.918, 15.626]]}, "run_times": ["melt and quench of 2 cells with the learned potential PET-MAD, 64 runs (166 atoms): 2,006 to 6,057 s each on 4 vCPUs (AMD EPYC, Intel Xeon).", "r²SCAN relaxation, 127 runs (166 atoms): 87 to 971 s each on 16 vCPUs (AMD EPYC, Intel Xeon).", "HSE06 single point, 4 runs (166 atoms): 554 to 1,938 s each on 16 vCPUs (AMD EPYC, Intel Xeon)."]}